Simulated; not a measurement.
{"formula": "Zr2Ir2Zn", "space_group": "Immm", "property": "optical response and colour of a metal", "method": {"name": "r²SCAN", "program": "dft", "known_error": "In our tests on 21 metals, its reflectance near 633 nm missed the measured one by 4 percentage points in the median, but by 19 to 28 in copper, TiN and AuAl₂, and in an earlier test by 38 in VN."}, "notes": ["The spectrum is that of independent particles, without local fields or spin–orbit coupling. The free electrons' damping isn't calculated, but taken as 0.1 eV. The transitions between bands are smeared by 0.1 eV, and their lifetimes, which would smooth peaks and dips, are left out.", "A reflectance is a flat surface's at normal incidence, and the colour is that of its mirror reflection in daylight. They and ε are means over polarisations. The film is free-standing and has that mean ε, and the sunlight is AM1.5G. The sphere is far smaller than the wavelength, and a value for a range is a mean over photon energy. The dip is the lowest clear local minimum from 390 to 750 nm, and its place is only rough.", "The lowest plasmon is taken as the first energy at which ε₁ rises through zero with an ε₂ under 2, or under 5 if that zero is sharp. The strongest peak of energy loss can lie far higher. Over 8 eV ε₁ often grazes zero, so the plasmon can be many eV wide, and another zero could have counted. Its energy hasn't been tested against measurement."], "values": {"unscreened_plasma_energy_of_free_electrons_eV": 4.02, "least_unscreened_plasma_energy_over_polarisations_eV": 3.06, "polarisation_of_plasmon_and_onset": "along a", "lowest_plasmon_eV": 13.61, "interband_onset_eV": null, "reflectance_percent": {"450 nm": 46, "550 nm": 41, "633 nm": 50, "650 nm": 52}, "permittivity_at_633_nm": {"ε1": 0.34, "ε2": 14}, "dip_in_reflectance": {"wavelength_nm": 540, "reflectance_percent": 41}, "interband_ε2": {"0.5 eV": 42, "0.75 eV": 38, "1 eV": 38, "1.25 eV": 36, "1.5 eV": 23, "2 eV": 13, "3 eV": 15, "5 eV": 12}, "colour_CIELAB": {"L*": 72, "a*": 6, "b*": -3, "C*": 7}, "sunlight_absorbed_by_an_opaque_piece_percent": 44, "daylight_through_a_10_nm_film_percent": 32, "width_of_hyperbolic_range_eV": 0.0, "absorption_of_a_small_sphere_in_water_um2_per_um3": {"400 to 700 nm": 14, "700 to 1350 nm": 4.9}, "mean_interband_ε2_from_800_to_2500_nm": 35}, "structure": {"cell": {"a": 4.186, "b": 5.597, "c": 7.628}, "sites": [["Zr", "4i", 0, 0, 0.3015], ["Ir", "4g", 0, 0.2626, 0], ["Zn", "2b", 0, 0.5, 0.5]], "relaxed_in": "r²SCAN", "starting_structure": "a calculated one, made by putting other elements into a structure from the Materials Project or the Crystallography Open Database and relaxing it with the learned potential PET-OMat"}, "ground_state": {"method": "r²SCAN", "program": "dft", "energy_above_hull_meV_per_atom": 81, "magnetic_order": "none"}, "notes_on_the_results": {"notes": ["The free electrons' plasma energy is 4.02 eV (5.0 along a, 3.1 along b and 3.7 along c). The plasmon is given for light polarised along a, where the crystal conducts best. That polarisation's ε₁ first rises through zero at 2.23 eV, but with an ε₂ of 9.8 that is too damped to count as a plasmon. The lowest zero that is sharp, or has little loss, is the plasmon at 13.61 eV.", "Up to 8 eV, the mean ε₂ of the transitions between bands has a local peak of 17 at 3.6 eV. For light polarised along a, the ε₂ of the transitions between bands is already over 1 at 0.3 eV, the lowest energy that is looked at, so no onset is given. A clear window, in which it stays under 1 just above the plasmon, is looked for only where the plasmon lies under 5 eV.", "At 633 nm, by axis, ε is −5.0 + 14i along a, 6.9 + 19i along b and −0.84 + 10i along c. Depending on the polarisation, it reflects 56% along a, 48% along b and 44% along c, a contrast of 12 points.", "Between 0.5 and 5 eV, a small sphere of it in water absorbs with its most prominent peak at 2.08 eV, where its cross-section for each volume is 15 μm² per μm³ and ε is −3.0 + 11i for the polarisation that absorbs most. By 5 eV that cross-section has risen further, to 46. The sphere's plasmon needs ε₁ near −3.5 and a small ε₂.", "From 0.51 eV to 2.22 eV, ε₁ is negative for one polarisation and positive for another, and that is the widest of several such stretches. But to count as hyperbolic it has to be larger in size than ε₂ in both, and no such range is 0.05 eV wide. Within that stretch it comes nearest at 0.65 eV, where ε is −40 + 57i along a, 15 + 21i along b and 2.9 + 57i along c."]}, "run_times": {"this_property": ["r²SCAN single point with independent-particle optics (5 atoms, 768 k-points, 47 empty bands, k·p interpolation between the k-points): 20 min on 4 vCPUs (AMD EPYC)."]}}